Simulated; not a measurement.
{"material": "amorphous Al₀.₆Nd₀.₄O₁.₅ on Si", "family": "amorphous insulators on silicon, germanium and other cubic channels", "design": {"channel": "Si", "host": "Al", "guest": "Nd", "share": 0.4, "nitrogen": 0}, "what": "one periodic stack of amorphous Al₀.₆Nd₀.₄O₁.₅ and Si(001), with two interfaces", "formula": "Al29Nd19O88Si88", "method": "A stack is periodic, with two abrupt interfaces on Si(001), and has no native oxide, interlayer, hydrogen or fixed charge. The insulator has just enough extra anions to take the electrons of the faces' cut bonds. The insulator was melted and quenched between the faces by the learned potential PET-MAD, with every mass set to 25 u, under restraints that keep the channel whole, its back bonds free of anions, the anions apart and the film unpolarised. Then r²SCAN relaxed it for up to about eight steps at one k-point, with the channel's inner planes held, and lined up the two sides by the potentials at their atoms. The insulator's edges are medians over 6 cells of the glass alone, which PET-MAD quenched and r²SCAN relaxed. They are from PBE0 with 1/ε∞ of exact exchange, in one snapshot of PET-MAD's zero-point and 300 K vibrations. The channel's edges are HSE06's at r²SCAN's lattice, with the valence edge raised as spin–orbit coupling raises r²SCAN's. The code is our DFT code, but for the channel's lattice and spin–orbit shift and the glass's ε∞, which are VASP's.", "check_against_measurements": {"summary": "This method failed its check, against internal photoemission from one group on 12 channels and photoemission from seven groups on silicon. Between channels, a change in the insulator's conduction edge over the channel's valence edge was 0.68 eV off (root mean square), where 0.5 was allowed and predicting no change gives 0.70. A change of insulator was 0.69 eV off for electrons, against 0.64, and 0.87 for holes, against 0.92. Without silica, both were about twice as far off as predicting no change. Against internal photoemission, the conduction edges of insulators other than silica lay 0.5 eV too low on silicon, on average, and 0.5 eV too high on germanium. Barriers for holes were 0.7 eV too high on average, and Al₂O₃'s and HfO₂'s on silicon 0.9 to 2.3 eV too high. Nine of the alloy channels weren't compared, SiGe among them. The channel's gap, which the barrier for electrons subtracts, is unchecked, as are the density, the permittivity and the bonds.", "properties": {}}, "known_limit": "Where our DFT code holds a lanthanide's 4f shell in the core, it uses pslibrary's PAW files with an added f projector. That projector was set by agreement with VASP, so a repeat in VASP isn't wholly independent.", "caveats": ["The potential feels no long-range field, and it sets where the ions near the interface end up, and so the interface's dipole. Melting eight pairs again in r²SCAN moved their mean barriers by up to 0.7 eV, and the standard errors leave that out.", "A stack has a gap if r²SCAN gives it over 0.3 eV at its one k-point. The others are averaged in, and the mean is unsound if they are the majority.", "The learned potential treated Nd as La. DFT has Nd with its 4f shell in the core, so the edges leave out any 4f levels.", "By our own rule, a cell is partly crystallised if its cations' strongest Bragg peak is over half a perfect crystal's. Glassy ones have 0.15 to 0.4 of it, and some lie between.", "The hybrid's gaps of these glasses can miss those of real films by about 2 eV either way. Silica's is 9.9 eV against a measured 8.9 (Afanas'ev and Stesmans, 2000)."], "why_null": "On silicon, melts by this potential put the conduction edges of Al₂O₃, AlN and ZrO₂ 0.9 to 1.7 eV below those from internal photoemission, so such melts' barriers are left null where the cations are mostly Al or mostly Zr.", "against_photoemission": "This very pair wasn't compared. In the check's Al₂O₃ on Si, the insulator's conduction edge over the channel's valence edge is 1.37 eV below the median of 4 series of measurements (whose values span 0.6 eV), and the barrier for holes is 1.87 eV above the median of 6 series of measurements (whose values span 1.0 eV). This design may miss by another amount.", "this_stack": {"electron_barrier_ev": null, "hole_barrier_ev": null, "r2scan_gap_at_one_k_point_ev": 1.157}, "mean_of_all_stacks": {"electron_barrier_ev": null, "hole_barrier_ev": null, "percent_with_a_gap": 100.0}, "partly_crystallised": false, "strongest_bragg_peak_of_the_cations": 0.181, "mean_atom_of_the_channel_faces": {"bonds_to_insulator_anions": 2.0, "bonds_to_insulator_cations": 0.0, "bonds_along_the_face": 0.0, "share_with_under_four_bonds": 0.0}, "largest_force_left_ev_angstrom": 0.08, "quench_ps": 13.8, "structure_from_learned_potential": {"lattice_angstrom": [[10.88, 0.0, 0.0], [0.0, 10.88, 0.0], [0.0, 0.0, 31.764]], "sites_fractional": [["Si", 0.0261, 0.0097, 0.427], ["Si", 0.2278, 0.2222, 0.4268], ["Si", 0.036, 0.5235, 0.4403], ["Si", 0.2272, 0.7451, 0.4255], ["Si", 0.5233, 0.0101, 0.4334], ["Si", 0.7242, 0.2263, 0.4272], ["Si", 0.5226, 0.5172, 0.4224], ["Si", 0.7292, 0.729, 0.4273], ["Si", 0.122, 0.3764, 0.3899], ["Si", 0.3786, 0.1167, 0.3885], ["Si", 0.1236, 0.8761, 0.3804], ["Si", 0.371, 0.6277, 0.3861], ["Si", 0.6276, 0.3707, 0.3819], ["Si", 0.8779, 0.1237, 0.3885], ["Si", 0.6245, 0.8736, 0.3858], ["Si", 0.8828, 0.6175, 0.3919], ["Si", 0.9978, 0.253, 0.3446], ["Si", 0.2545, 0.0007, 0.3418], ["Si", 0.9939, 0.7459, 0.3431], ["Si", 0.2484, 0.497, 0.3441], ["Si", 0.4949, 0.2468, 0.3427], ["Si", 0.7525, 0.0002, 0.3438], ["Si", 0.4982, 0.7505, 0.3428], ["Si", 0.7569, 0.5013, 0.3436], ["Si", 0.125, 0.125, 0.2997], ["Si", 0.375, 0.375, 0.2997], ["Si", 0.125, 0.625, 0.2997], ["Si", 0.375, 0.875, 0.2997], ["Si", 0.625, 0.125, 0.2997], ["Si", 0.875, 0.375, 0.2997], ["Si", 0.625, 0.625, 0.2997], ["Si", 0.875, 0.875, 0.2997], ["Si", 0.0, 0.0, 0.2569], ["Si", 0.25, 0.25, 0.2569], ["Si", 0.0, 0.5, 0.2569], ["Si", 0.25, 0.75, 0.2569], ["Si", 0.5, 0.0, 0.2569], ["Si", 0.75, 0.25, 0.2569], ["Si", 0.5, 0.5, 0.2569], ["Si", 0.75, 0.75, 0.2569], ["Si", 0.125, 0.375, 0.2141], ["Si", 0.375, 0.125, 0.2141], ["Si", 0.125, 0.875, 0.2141], ["Si", 0.375, 0.625, 0.2141], ["Si", 0.625, 0.375, 0.2141], ["Si", 0.875, 0.125, 0.2141], ["Si", 0.625, 0.875, 0.2141], ["Si", 0.875, 0.625, 0.2141], ["Si", 0.0, 0.25, 0.1713], ["Si", 0.25, 0.0, 0.1713], ["Si", 0.0, 0.75, 0.1713], ["Si", 0.25, 0.5, 0.1713], ["Si", 0.5, 0.25, 0.1713], ["Si", 0.75, 0.0, 0.1713], ["Si", 0.5, 0.75, 0.1713], ["Si", 0.75, 0.5, 0.1713], ["Si", 0.125, 0.125, 0.1284], ["Si", 0.375, 0.375, 0.1284], ["Si", 0.125, 0.625, 0.1284], ["Si", 0.375, 0.875, 0.1284], ["Si", 0.625, 0.125, 0.1284], ["Si", 0.875, 0.375, 0.1284], ["Si", 0.625, 0.625, 0.1284], ["Si", 0.875, 0.875, 0.1284], ["Si", 0.9982, 0.0023, 0.0859], ["Si", 0.2541, 0.2469, 0.0869], ["Si", 0.0003, 0.4991, 0.0853], ["Si", 0.2475, 0.7518, 0.086], ["Si", 0.4988, 0.0019, 0.0848], ["Si", 0.7499, 0.2509, 0.0846], ["Si", 0.5006, 0.4991, 0.0865], ["Si", 0.7501, 0.7498, 0.0858], ["Si", 0.1275, 0.3686, 0.0457], ["Si", 0.3776, 0.1287, 0.0408], ["Si", 0.124, 0.8768, 0.0434], ["Si", 0.3698, 0.6218, 0.0455], ["Si", 0.6273, 0.379, 0.0422], ["Si", 0.8795, 0.1316, 0.0418], ["Si", 0.6242, 0.8763, 0.043], ["Si", 0.8758, 0.6246, 0.0425], ["Si", 0.0253, 0.2368, 0.9987], ["Si", 0.226, 0.0229, 0.0019], ["Si", 0.9829, 0.7681, 0.0009], ["Si", 0.2627, 0.4788, 0.0037], ["Si", 0.4864, 0.2768, 0.9991], ["Si", 0.7741, 0.9839, 0.003], ["Si", 0.5095, 0.728, 0.0046], ["Si", 0.7287, 0.5256, 0.9995], ["O", 0.3667, 0.8102, 0.7893], ["O", 0.1301, 0.1138, 0.4439], ["O", 0.1437, 0.3027, 0.749], ["O", 0.4555, 0.7664, 0.9587], ["O", 0.7146, 0.1231, 0.7258], ["O", 0.6839, 0.8202, 0.6423], ["Al", 0.1168, 0.4623, 0.7433], ["O", 0.629, 0.4056, 0.6086], ["O", 0.8982, 0.513, 0.8595], ["O", 0.9796, 0.4851, 0.7116], ["O", 0.3686, 0.5846, 0.9025], ["Nd", 0.239, 0.7327, 0.9176], ["O", 0.6259, 0.1186, 0.4415], ["O", 0.3281, 0.5391, 0.814], ["O", 0.5168, 0.2726, 0.5176], ["O", 0.8306, 0.2909, 0.6513], ["O", 0.6373, 0.8588, 0.7443], ["O", 0.1139, 0.6589, 0.8592], ["O", 0.7547, 0.7895, 0.4742], ["Nd", 0.7988, 0.9682, 0.6078], ["O", 0.3594, 0.8155, 0.5435], ["Al", 0.0305, 0.0069, 0.5488], ["O", 0.87, 0.6437, 0.7798], ["O", 0.3618, 0.9219, 0.8819], ["O", 0.5685, 0.6621, 0.578], ["O", 0.4452, 0.8428, 0.6314], ["O", 0.6411, 0.2245, 0.8082], ["O", 0.4864, 0.5191, 0.6799], ["O", 0.5162, 0.5917, 0.7602], ["Nd", 0.0787, 0.5912, 0.6474], ["Al", 0.2157, 0.1909, 0.7816], ["O", 0.3542, 0.2366, 0.8071], ["Al", 0.6261, 0.3722, 0.4947], ["O", 0.5454, 0.6589, 0.8378], ["Nd", 0.7137, 0.7676, 0.8109], ["Al", 0.9652, 0.6289, 0.8266], ["O", 0.6124, 0.3573, 0.7372], ["Al", 0.2949, 0.1845, 0.6489], ["O", 0.4216, 0.1703, 0.6145], ["O", 0.5268, 0.3818, 0.8835], ["Al", 0.8932, 0.8359, 0.501], ["Al", 0.1996, 0.2034, 0.5192], ["O", 0.9036, 0.7778, 0.8472], ["O", 0.7305, 0.024, 0.9566], ["Al", 0.7252, 0.9876, 0.7554], ["O", 0.2566, 0.3382, 0.5453], ["Al", 0.0172, 0.5723, 0.5363], ["O", 0.9999, 0.0058, 0.6896], ["Al", 0.2995, 0.8644, 0.6505], ["O", 0.8638, 0.2897, 0.77], ["Nd", 0.8275, 0.3374, 0.5834], ["O", 0.9519, 0.7312, 0.6968], ["Al", 0.0939, 0.0514, 0.6477], ["O", 0.2524, 0.0182, 0.6516], ["O", 0.6876, 0.1437, 0.597], ["O", 0.4867, 0.9544, 0.4796], ["Al", 0.2412, 0.0137, 0.9058], ["O", 0.0149, 0.0075, 0.6039], ["O", 0.104, 0.9394, 0.8931], ["O", 0.2792, 0.961, 0.9589], ["O", 0.195, 0.7733, 0.6208], ["O", 0.2746, 0.2818, 0.4725], ["O", 0.5439, 0.231, 0.9544], ["Al", 0.2663, 0.8785, 0.7512], ["O", 0.6152, 0.6257, 0.9915], ["Al", 0.339, 0.4529, 0.6758], ["O", 0.9736, 0.4996, 0.5848], ["Nd", 0.573, 0.6117, 0.9073], ["Al", 0.7123, 0.2506, 0.76], ["O", 0.9779, 0.923, 0.4641], ["O", 0.3016, 0.0778, 0.5215], ["O", 0.8796, 0.951, 0.5396], ["Nd", 0.3122, 0.3596, 0.9094], ["Nd", 0.9574, 0.2435, 0.7042], ["O", 0.7688, 0.4987, 0.9517], ["Al", 0.1828, 0.5288, 0.836], ["O", 0.577, 0.107, 0.8797], ["O", 0.9895, 0.3124, 0.9576], ["O", 0.1364, 0.6365, 0.4435], ["O", 0.2728, 0.0368, 0.7682], ["Al", 0.2149, 0.7677, 0.5653], ["O", 0.8638, 0.0504, 0.8537], ["Al", 0.7145, 0.1178, 0.8461], ["Nd", 0.5303, 0.9627, 0.9328], ["Nd", 0.5446, 0.7538, 0.509], ["O", 0.6798, 0.4758, 0.5309], ["O", 0.0203, 0.7227, 0.9537], ["O", 0.4209, 0.4928, 0.5464], ["Nd", 0.5071, 0.0874, 0.5551], ["O", 0.95, 0.7099, 0.5264], ["O", 0.7235, 0.5915, 0.7089], ["Al", 0.3868, 0.3659, 0.5076], ["O", 0.6683, 0.8219, 0.8994], ["Al", 0.5938, 0.5074, 0.7207], ["O", 0.0559, 0.1583, 0.5339], ["O", 0.4893, 0.4442, 0.4671], ["Al", 0.4254, 0.6632, 0.7998], ["O", 0.7609, 0.2536, 0.8808], ["O", 0.0774, 0.5199, 0.7939], ["O", 0.0122, 0.4833, 0.4887], ["Al", 0.2866, 0.9223, 0.5074], ["O", 0.7497, 0.3028, 0.4703], ["O", 0.6636, 0.9934, 0.809], ["Nd", 0.4942, 0.3881, 0.8079], ["O", 0.1088, 0.85, 0.7559], ["O", 0.0941, 0.1554, 0.8163], ["O", 0.8781, 0.8759, 0.9906], ["Al", 0.275, 0.4808, 0.5717], ["Al", 0.8753, 0.6103, 0.7255], ["O", 0.3664, 0.2938, 0.6819], ["O", 0.2212, 0.5219, 0.7063], ["O", 0.1224, 0.1242, 0.987], ["Al", 0.5734, 0.8021, 0.6029], ["Nd", 0.5908, 0.2579, 0.6556], ["O", 0.1785, 0.6075, 0.5544], ["Nd", 0.5428, 0.7562, 0.6952], ["O", 0.6168, 0.6275, 0.4413], ["O", 0.2819, 0.8284, 0.4627], ["O", 0.1397, 0.4094, 0.8709], ["Nd", 0.0361, 0.953, 0.8191], ["O", 0.3742, 0.379, 0.9871], ["O", 0.2915, 0.1607, 0.9009], ["O", 0.1303, 0.2103, 0.6517], ["O", 0.1947, 0.5235, 0.9612], ["O", 0.2677, 0.484, 0.6258], ["Al", 0.9814, 0.8735, 0.7222], ["Al", 0.6139, 0.2572, 0.9031], ["Nd", 0.9785, 0.5047, 0.926], ["Nd", 0.4384, 0.029, 0.8211], ["O", 0.1437, 0.8921, 0.5372], ["O", 0.8754, 0.9296, 0.7608], ["Nd", 0.8741, 0.8991, 0.9087], ["Al", 0.5717, 0.5052, 0.571], ["O", 0.6174, 0.897, 0.561], ["Nd", 0.9467, 0.3011, 0.838], ["O", 0.3229, 0.8259, 0.7033]]}, "structure_after_r2scan": {"lattice_angstrom": [[10.88, 0.0, 0.0], [0.0, 10.88, 0.0], [0.0, 0.0, 31.764]], "sites_fractional": [["Si", 0.0238, 0.0097, 0.4265], ["Si", 0.2268, 0.2219, 0.4266], ["Si", 0.0361, 0.5255, 0.44], ["Si", 0.2278, 0.7476, 0.4257], ["Si", 0.5251, 0.0128, 0.4322], ["Si", 0.7243, 0.231, 0.425], ["Si", 0.522, 0.5182, 0.4239], ["Si", 0.7259, 0.7308, 0.4279], ["Si", 0.122, 0.3777, 0.39], ["Si", 0.3781, 0.1177, 0.3884], ["Si", 0.1232, 0.8767, 0.3802], ["Si", 0.3713, 0.6283, 0.3869], ["Si", 0.6262, 0.3753, 0.3813], ["Si", 0.878, 0.1254, 0.3879], ["Si", 0.6244, 0.874, 0.3852], ["Si", 0.8815, 0.6192, 0.3929], ["Si", 0.9992, 0.2533, 0.3441], ["Si", 0.2543, 0.0011, 0.3416], ["Si", 0.9938, 0.7457, 0.3431], ["Si", 0.2487, 0.4979, 0.3441], ["Si", 0.495, 0.2476, 0.3425], ["Si", 0.7527, 0.0007, 0.3434], ["Si", 0.4984, 0.7498, 0.3426], ["Si", 0.7574, 0.5034, 0.3433], ["Si", 0.125, 0.125, 0.2997], ["Si", 0.375, 0.375, 0.2997], ["Si", 0.125, 0.625, 0.2997], ["Si", 0.375, 0.875, 0.2997], ["Si", 0.625, 0.125, 0.2997], ["Si", 0.875, 0.375, 0.2997], ["Si", 0.625, 0.625, 0.2997], ["Si", 0.875, 0.875, 0.2997], ["Si", 0.0, 0.0, 0.2569], ["Si", 0.25, 0.25, 0.2569], ["Si", 0.0, 0.5, 0.2569], ["Si", 0.25, 0.75, 0.2569], ["Si", 0.5, 0.0, 0.2569], ["Si", 0.75, 0.25, 0.2569], ["Si", 0.5, 0.5, 0.2569], ["Si", 0.75, 0.75, 0.2569], ["Si", 0.125, 0.375, 0.2141], ["Si", 0.375, 0.125, 0.2141], ["Si", 0.125, 0.875, 0.2141], ["Si", 0.375, 0.625, 0.2141], ["Si", 0.625, 0.375, 0.2141], ["Si", 0.875, 0.125, 0.2141], ["Si", 0.625, 0.875, 0.2141], ["Si", 0.875, 0.625, 0.2141], ["Si", 0.0, 0.25, 0.1713], ["Si", 0.25, 0.0, 0.1713], ["Si", 0.0, 0.75, 0.1713], ["Si", 0.25, 0.5, 0.1713], ["Si", 0.5, 0.25, 0.1713], ["Si", 0.75, 0.0, 0.1713], ["Si", 0.5, 0.75, 0.1713], ["Si", 0.75, 0.5, 0.1713], ["Si", 0.125, 0.125, 0.1284], ["Si", 0.375, 0.375, 0.1284], ["Si", 0.125, 0.625, 0.1284], ["Si", 0.375, 0.875, 0.1284], ["Si", 0.625, 0.125, 0.1284], ["Si", 0.875, 0.375, 0.1284], ["Si", 0.625, 0.625, 0.1284], ["Si", 0.875, 0.875, 0.1284], ["Si", 0.9987, 0.0018, 0.0847], ["Si", 0.2535, 0.2475, 0.0864], ["Si", 0.0001, 0.4992, 0.085], ["Si", 0.2483, 0.751, 0.0852], ["Si", 0.4998, 0.0008, 0.0842], ["Si", 0.7504, 0.2503, 0.0836], ["Si", 0.5012, 0.4985, 0.0857], ["Si", 0.7498, 0.7496, 0.0852], ["Si", 0.1262, 0.369, 0.0447], ["Si", 0.3782, 0.1288, 0.0403], ["Si", 0.1258, 0.8766, 0.0415], ["Si", 0.3689, 0.6193, 0.0439], ["Si", 0.6279, 0.3793, 0.0404], ["Si", 0.8787, 0.13, 0.0396], ["Si", 0.6229, 0.8735, 0.0412], ["Si", 0.8758, 0.6249, 0.0415], ["Si", 0.0262, 0.2381, 0.9966], ["Si", 0.2277, 0.0251, 0.0], ["Si", 0.9837, 0.7672, 0.9993], ["Si", 0.261, 0.4764, 0.0013], ["Si", 0.4842, 0.2769, 0.9977], ["Si", 0.773, 0.9801, 0.0006], ["Si", 0.5088, 0.7234, 0.0022], ["Si", 0.7308, 0.5261, 0.9971], ["O", 0.3679, 0.8129, 0.791], ["O", 0.1284, 0.1138, 0.4427], ["O", 0.1333, 0.3049, 0.7487], ["O", 0.4529, 0.7595, 0.9561], ["O", 0.6969, 0.116, 0.7253], ["O", 0.677, 0.8268, 0.6416], ["Al", 0.1084, 0.4647, 0.7432], ["O", 0.6197, 0.4138, 0.6136], ["O", 0.8976, 0.5069, 0.8586], ["O", 0.9708, 0.4865, 0.7117], ["O", 0.3639, 0.5754, 0.9003], ["Nd", 0.2375, 0.7312, 0.9158], ["O", 0.6268, 0.1225, 0.4381], ["O", 0.3243, 0.5407, 0.8131], ["O", 0.5126, 0.2657, 0.517], ["O", 0.8154, 0.285, 0.6566], ["O", 0.6418, 0.8449, 0.7455], ["O", 0.1108, 0.6502, 0.8631], ["O", 0.7503, 0.7939, 0.4743], ["Nd", 0.7859, 0.9738, 0.6056], ["O", 0.3528, 0.8136, 0.5435], ["Al", 0.0231, 0.0074, 0.5513], ["O", 0.8583, 0.642, 0.7804], ["O", 0.3627, 0.9104, 0.8811], ["O", 0.5742, 0.6656, 0.5736], ["O", 0.4366, 0.8277, 0.6316], ["O", 0.6217, 0.2189, 0.8072], ["O", 0.4765, 0.5318, 0.6799], ["O", 0.5099, 0.5885, 0.7595], ["Nd", 0.0738, 0.5912, 0.6499], ["Al", 0.2084, 0.197, 0.7826], ["O", 0.3457, 0.2525, 0.8062], ["Al", 0.6263, 0.3643, 0.4964], ["O", 0.5488, 0.6474, 0.8363], ["Nd", 0.7097, 0.7716, 0.8136], ["Al", 0.9592, 0.6258, 0.826], ["O", 0.6035, 0.3557, 0.7353], ["Al", 0.2897, 0.1838, 0.6501], ["O", 0.4188, 0.1622, 0.6168], ["O", 0.5223, 0.3787, 0.8819], ["Al", 0.8912, 0.8359, 0.5008], ["Al", 0.197, 0.2018, 0.5197], ["O", 0.9049, 0.7753, 0.8467], ["O", 0.7276, 0.0155, 0.9538], ["Al", 0.7166, 0.9818, 0.7555], ["O", 0.2535, 0.3369, 0.5454], ["Al", 0.0135, 0.5702, 0.5367], ["O", 0.9955, 0.0121, 0.6925], ["Al", 0.2946, 0.8621, 0.6524], ["O", 0.8498, 0.279, 0.7711], ["Nd", 0.8137, 0.3479, 0.5898], ["O", 0.9506, 0.7334, 0.6987], ["Al", 0.0858, 0.0533, 0.6492], ["O", 0.2442, 0.0159, 0.6504], ["O", 0.6806, 0.1509, 0.5957], ["O", 0.4946, 0.9593, 0.4789], ["Al", 0.2448, 0.0095, 0.9029], ["O", 0.9995, 0.014, 0.606], ["O", 0.1046, 0.9367, 0.8908], ["O", 0.2834, 0.9663, 0.9567], ["O", 0.187, 0.77, 0.6231], ["O", 0.2733, 0.2796, 0.4726], ["O", 0.5426, 0.2324, 0.9531], ["Al", 0.2677, 0.8843, 0.7541], ["O", 0.6142, 0.6219, 0.9877], ["Al", 0.3333, 0.4577, 0.6752], ["O", 0.9697, 0.501, 0.5861], ["Nd", 0.566, 0.605, 0.9055], ["Al", 0.6969, 0.2442, 0.7593], ["O", 0.9765, 0.9235, 0.464], ["O", 0.2988, 0.0751, 0.5222], ["O", 0.8745, 0.9483, 0.5401], ["Nd", 0.3118, 0.3554, 0.9065], ["Nd", 0.9515, 0.2394, 0.7071], ["O", 0.776, 0.5022, 0.9495], ["Al", 0.1808, 0.5265, 0.8364], ["O", 0.5762, 0.1028, 0.8802], ["O", 0.992, 0.3135, 0.9551], ["O", 0.137, 0.6383, 0.4431], ["O", 0.2721, 0.0436, 0.7709], ["Al", 0.2106, 0.7647, 0.5675], ["O", 0.855, 0.041, 0.8546], ["Al", 0.7082, 0.1128, 0.8447], ["Nd", 0.5331, 0.9473, 0.9284], ["Nd", 0.5418, 0.7676, 0.5086], ["O", 0.6815, 0.4564, 0.5359], ["O", 0.0207, 0.7202, 0.9519], ["O", 0.4192, 0.4886, 0.5478], ["Nd", 0.4992, 0.0897, 0.5564], ["O", 0.946, 0.706, 0.5242], ["O", 0.7158, 0.5928, 0.7068], ["Al", 0.3852, 0.3639, 0.5082], ["O", 0.6695, 0.811, 0.8962], ["Al", 0.5873, 0.5075, 0.7194], ["O", 0.054, 0.1538, 0.5334], ["O", 0.4914, 0.4431, 0.4685], ["Al", 0.4239, 0.6644, 0.7998], ["O", 0.7561, 0.2523, 0.8767], ["O", 0.074, 0.5264, 0.7938], ["O", 0.0143, 0.4826, 0.4883], ["Al", 0.2738, 0.9202, 0.5096], ["O", 0.7482, 0.3063, 0.4682], ["O", 0.6534, 0.9899, 0.8088], ["Nd", 0.492, 0.3963, 0.8069], ["O", 0.1078, 0.8576, 0.7579], ["O", 0.0832, 0.1578, 0.8152], ["O", 0.8802, 0.8751, 0.9875], ["Al", 0.2703, 0.4801, 0.5719], ["Al", 0.8659, 0.6131, 0.7258], ["O", 0.365, 0.2987, 0.6802], ["O", 0.2118, 0.5226, 0.7054], ["O", 0.1264, 0.1281, 0.9841], ["Al", 0.5673, 0.8005, 0.6026], ["Nd", 0.5847, 0.2539, 0.6568], ["O", 0.1755, 0.6067, 0.5537], ["Nd", 0.5397, 0.754, 0.6953], ["O", 0.6123, 0.6318, 0.4429], ["O", 0.2792, 0.833, 0.4632], ["O", 0.1386, 0.4023, 0.8699], ["Nd", 0.0278, 0.9568, 0.8193], ["O", 0.3689, 0.3743, 0.9833], ["O", 0.3041, 0.1502, 0.889], ["O", 0.1255, 0.2109, 0.6541], ["O", 0.1921, 0.5214, 0.9588], ["O", 0.2595, 0.4872, 0.6258], ["Al", 0.9785, 0.8767, 0.7244], ["Al", 0.6113, 0.2543, 0.9017], ["Nd", 0.9849, 0.5067, 0.9241], ["Nd", 0.4285, 0.0508, 0.8249], ["O", 0.1356, 0.8904, 0.5405], ["O", 0.8711, 0.9335, 0.7625], ["Nd", 0.8727, 0.8914, 0.9075], ["Al", 0.5688, 0.5062, 0.5724], ["O", 0.6072, 0.9035, 0.5617], ["Nd", 0.9374, 0.301, 0.8377], ["O", 0.3262, 0.8347, 0.7055]]}, "definitions": "The barrier for holes is the channel's valence edge less the insulator's, and that for electrons is the insulator's conduction edge less the channel's. By our own rule, the glass's valence edge passes over one filled level for every 20 anions, which in oxides usually puts it 0.2 to 0.7 eV under the highest, and with nitrogen can put it further. Its conduction edge passes over up to as many empty levels that are spread over fewer than ten atoms.", "run_times": ["r²SCAN and HSE06 on the channel's crystal in our DFT code (8 atoms): 26 s on 16 vCPUs (Intel Xeon).", "melt, quench and vibrations of the glass with PET-MAD, 6 runs (110 atoms): 1,708 to 1,842 s each on 4 vCPUs (Intel Xeon).", "r²SCAN relaxation of the glass in our DFT code, 6 runs (110 atoms): 166 to 825 s each on 16 vCPUs (AMD EPYC, Intel Xeon).", "levels of the glass in our DFT code, once with HSE06 and twice with dielectric-dependent PBE0, 6 runs (110 atoms): 182 to 276 s each on 16 vCPUs (AMD EPYC).", "melt and quench of the insulator on the channel with PET-MAD, 10 runs (224 atoms): 837 to 1,751 s each on 16 vCPUs (AMD EPYC).", "r²SCAN relaxation of the stack in our DFT code, 10 runs (224 atoms): 132 to 279 s each on 16 vCPUs (AMD EPYC, Intel Xeon)."]}